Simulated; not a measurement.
{"formula": "Ba3Er2P4S16", "space_group": "Pbcn", "property": "relaxed structure and ground state", "method": {"name": "vdW-DF-cx", "program": "VASP 6.6.1", "in_general": "The crystal is relaxed with density functional theory in VASP, a plane-wave PAW code, using vdW-DF-cx, a nonlocal van der Waals functional, with spin. DFT starts from a learned potential's guess (PET-MAD or PET-OMat) where that lies near the starting structure, and from the starting structure too where the guess goes far. A few collinear magnetic orders are tried wherever a moment survives, and the relaxation keeps the starting symmetry unless such an order lowers it. All this is at 0 K, for perfectly ordered crystals, without zero-point energy, spin–orbit coupling or a Hubbard U. VASP gives the energies, forces and stresses, and our own optimiser moves the atoms and the cell, with the stress corrected for the finite cutoff.", "caveats": ["Holding 4f in the core can leave false steps in formation energy against La and Lu, which keep it in the valence. We haven't measured them in vdW-DF-cx. A frozen 4f shell overstates the lanthanides' contraction. In our r²SCAN tests against measured cells, insulators' volumes were typically 2% too large with Pr or Nd and 1 to 2% too small with Dy to Tm, against 0.5% too large with Y, La or Lu.", "Our PAW files hold the 4f electrons of Er in the core, as those of a trivalent ion, so its 4f moments and levels are left out unless a method treats that shell by name."]}, "notes": ["Er is calculated as trivalent, with its 4f electrons held in the core, so their moment and levels are left out.", "Holding 4f in the core can leave false steps in formation energy against La and Lu, which keep it in the valence. We haven't measured them in vdW-DF-cx. A frozen 4f shell overstates the lanthanides' contraction. In our r²SCAN tests against measured cells, insulators' volumes were typically 2% too large with Pr or Nd and 1 to 2% too small with Dy to Tm, against 0.5% too large with Y, La or Lu."], "structure": {"cell": {"a": 18.9, "b": 10.157, "c": 12.491}, "sites": [["Ba", "4c", 0, 0.1185, 0.25], ["Ba", "8d", 0.2281, 0.2144, 0.6136], ["Er", "8d", 0.0736, 0.3712, 0.8877], ["P", "8d", 0.1029, 0.4951, 0.1397], ["P", "8d", 0.1308, 0.0586, 0.9536], ["S", "8d", 0.0141, 0.3864, 0.0984], ["S", "8d", 0.0299, 0.1192, 0.916], ["S", "8d", 0.0685, 0.3162, 0.6702], ["S", "8d", 0.1468, 0.0667, 0.1181], ["S", "8d", 0.1499, 0.124, 0.3954], ["S", "8d", 0.1534, 0.4334, 0.2725], ["S", "8d", 0.1698, 0.4953, 0.5122], ["S", "8d", 0.193, 0.2076, 0.8873]], "relaxed_in": "vdW-DF-cx", "starting_structure": "a measured one from the Crystallography Open Database", "before_relaxation": {"space_group": "Pbcn", "cell": {"a": 19.078, "b": 10.241, "c": 12.568}, "sites": [["Ba", "4c", 0, 0.1194, 0.25], ["Ba", "8d", 0.2274, 0.2111, 0.6118], ["Er", "8d", 0.0734, 0.3715, 0.8872], ["P", "8d", 0.1023, 0.4947, 0.1401], ["P", "8d", 0.1311, 0.062, 0.9516], ["S", "8d", 0.0155, 0.3874, 0.0987], ["S", "8d", 0.0315, 0.1196, 0.9151], ["S", "8d", 0.0689, 0.3196, 0.6696], ["S", "8d", 0.1469, 0.0697, 0.1135], ["S", "8d", 0.15, 0.1176, 0.3943], ["S", "8d", 0.1518, 0.4326, 0.2702], ["S", "8d", 0.1676, 0.4948, 0.5137], ["S", "8d", 0.192, 0.2083, 0.8853]]}}, "values": {"volume_Å3_per_atom": 23.98, "density_g_per_cm3": 3.83, "formation_energy_eV_per_atom": -1.247, "band_gap_eV": 2.25, "least_direct_gap_eV": 2.27, "magnetic_order_without_4f_moments": "none"}, "measured": ["The calculation began from the structure of COD 4000671 (Klawitter et al., Chemistry of Materials, 2005, doi:10.1021/cm051860n)."], "notes_on_the_results": {"notes": ["Relaxed Ba₃Er₂P₄S₁₆: space group Pbcn, 100 atoms in the primitive cell, 23.98 Å³ per atom, 3.83 g/cm³", "Neighbours: Ba1 has 8 S at 3.23 to 3.37 Å [distorted BaS₈ cube]. Ba2 has 9 S at 3.21 to 3.48 Å. Er has 8 S at 2.71 to 2.97 Å. P1 and P2 have 4 S at 2.01 to 2.09 Å. S1 and S3 have 1 P at 2.06 to 2.07 Å, 2 Er at 2.78 to 2.97 Å and 1 Ba at 3.27 to 3.33 Å. S2 and S6 have 1 P at 2.01 to 2.06 Å, 1 Er at 2.71 to 2.88 Å and 1 Ba at 3.23 to 3.35 Å. S4 has 1 P at 2.08 Å and 3 Ba (1 at 3.24, 1 at 3.25 and 1 at 3.27 Å). S5 has 1 P at 2.02 Å and 2 Ba at 3.23 and 3.37 Å. S7 and S8 have 1 P at 2.04 to 2.09 Å, 1 Er at 2.75 to 2.80 Å and 2 Ba at 3.21 to 3.48 Å. The shortest Ba–P distance is 3.80 Å.", "Formation energy: −1.247 eV per atom, from bcc Ba (space group Im-3m), hcp Er (space group P6_3/mmc), black P (space group Cmce; measured enthalpies usually start from red P or else from white P, which lies higher) and orthorhombic S₈ (space group Fddd).", "Magnetism: no moments survive from a start with parallel spins. Er's 4f moment is left out, since its 4f electrons are held in the core.", "Band gap (vdW-DF-cx): 2.25 eV, indirect, from Γ to a point near k = (0.03, 0.22, 0.21). At their nearest, the two edges' k-points lie 0.17 Å⁻¹ apart. The least direct gap is 2.27 eV, at a point near k = (0, 0, 0.17). Here k is in the reciprocal axes of the conventional cell."]}, "run_times": {"this_calculation": ["The learned potential PET-OMat, first guess at the structure, which DFT may not use (100 atoms): 16 s on 4 vCPUs (AMD EPYC).", "VASP, vdW-DF-cx single point, 2 runs (100 atoms): 21 min (4 k-points, spin-polarised, light settings) and 37 min (12 k-points) on 32 vCPUs (AMD EPYC).", "The learned potential PET-OMat, finite-difference Hessian to precondition DFT's relaxation (100 atoms): 39 s on 4 vCPUs (AMD EPYC).", "VASP, vdW-DF-cx relaxation (100 atoms, 4 k-points, 5 steps): 79 min on 32 vCPUs (AMD EPYC).", "VASP, vdW-DF-cx single point with band energies (100 atoms, 4 k-points, bands at 65 k-points): 4.4 h on 32 vCPUs (AMD EPYC).", "Together these used 215 vCPU-hours."]}}